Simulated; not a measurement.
{"formula": "MgTi4O8", "space_group": "P1", "property": "effective masses", "method": {"name": "r²SCAN+U without spin–orbit coupling or phonons, as the bare bands' conductivity masses, averaged over each edge's carriers at 300 K", "program": "The DFT code and BoltzTraP2 26.3.1"}, "notes": ["A carrier's mass is the harmonic mean over directions.", "The distance to the next band is the least at one k-point, among the states within 0.1 eV of the edge.", "A density-of-states mass is that of one band with both spins which would hold as many carriers.", "The moments are held in their order, which a real crystal may have lost at 300 K. Another order, even of nearly the same energy, can halve or double a heavy mass.", "Values are capped at 50 mₑ. A heavier mass is only rough, and the interpolation's noise can make it far too light.", "These masses can depend strongly on the U, and with the same U two codes differed by a quarter in one of our tests. Real carriers in such a crystal may hop as small polarons, which are left out.", "Coordinates of k are in the reciprocal axes of the conventional cell.", "The remaining notes are on the crystal's structure and ground state.", "r²SCAN+U can choose the wrong magnetic order, or give one to a crystal that really has none.", "A U can give moments to a compound with one d electron that really has none, as it does the metal SrVO₃, and VO₂, whose ions really pair.", "With a U, an order of the d orbitals can distort a crystal far more than it really does."], "caution": "Some of these results are doubtful; see the notes after them.", "structure": {"cell": {"a": 6.582, "b": 7.713, "c": 7.759, "alpha": 60.29, "beta": 67.76, "gamma": 72.56}, "sites": [["Mg", "1a", 0, 0, 0], ["Mg", "1a", 0.0014, 0.5041, 0.0028], ["Ti", "1a", 0.0609, 0.3903, 0.6934], ["Ti", "1a", 0.0616, 0.8926, 0.6878], ["Ti", "1a", 0.2577, 0.2881, 0.2953], ["Ti", "1a", 0.2649, 0.7902, 0.2905], ["Ti", "1a", 0.4539, 0.0349, 0.7014], ["Ti", "1a", 0.4573, 0.5322, 0.7046], ["Ti", "1a", 0.839, 0.1258, 0.3359], ["Ti", "1a", 0.8403, 0.6284, 0.3346], ["O", "1a", 0.1029, 0.1394, 0.685], ["O", "1a", 0.1162, 0.6227, 0.689], ["O", "1a", 0.1757, 0.5254, 0.3674], ["O", "1a", 0.1792, 0.0256, 0.3592], ["O", "1a", 0.3259, 0.4077, 0.0231], ["O", "1a", 0.3273, 0.9108, 0.0148], ["O", "1a", 0.3761, 0.8153, 0.7021], ["O", "1a", 0.3773, 0.2959, 0.7036], ["O", "1a", 0.5105, 0.1807, 0.3846], ["O", "1a", 0.5139, 0.6806, 0.3752], ["O", "1a", 0.7572, 0.9847, 0.6502], ["O", "1a", 0.7689, 0.4906, 0.6488], ["O", "1a", 0.9155, 0.3684, 0.308], ["O", "1a", 0.9158, 0.8732, 0.304], ["O", "1a", 0.9298, 0.7692, 0.0027], ["O", "1a", 0.9376, 0.273, 0.9924]], "relaxed_in": "r²SCAN+U (U = 1.4 eV on Ti)", "starting_structure": "a calculated one from the Materials Project"}, "values": {"electron_mass_mₑ": 5.7, "electron_masses_by_direction_mₑ": {"at 3° from b": 2.2, "at 5° from the normal to the ab plane": 24, "at 16° from a": 46}, "electron_density_of_states_mass_mₑ": 6.3, "effective_density_of_conduction_states_at_300_K_per_cm3": 4e+20, "conduction_bottom_at": "zone-boundary point k = (0.5, 0.5, 0)", "distance_to_the_next_conduction_band_of_its_spin_eV": 0.05, "distance_to_the_conduction_bottom_of_the_other_spin_eV": 0.06, "hole_mass_mₑ": 4.7, "hole_masses_by_direction_mₑ": {"along b": 1.7, "at 14° from [10−1]": 18, "at 13° from [1−11]": "over 50"}, "hole_density_of_states_mass_mₑ": 6.1, "effective_density_of_valence_states_at_300_K_per_cm3": 3.7e+20, "valence_top_at": "zone-boundary point k = (0, 0.5, 0)", "distance_to_the_next_valence_band_of_its_spin_eV": 0.08, "distance_to_the_valence_top_of_the_other_spin_eV": 0.06}, "ground_state": {"method": "r²SCAN+U", "program": "dft", "energy_above_hull_meV_per_atom": 107, "magnetic_order": "ferrimagnetic", "kind_of_order_is_decided_in_this_method": false}, "notes_on_the_results": {"notes": ["Holes, whose edge lies at the zone-boundary point k = (0, 0.5, 0): 1.74 mₑ along b, 18.5 at 14° from [10−1] and 110 at 13° from [1−11], with a harmonic mean of 4.72. Their density-of-states mass, that of one band with both spins which would hold as many carriers as all their valleys do, is 6.06 mₑ. At the edge's own wavevector, the next band of its spin lies 0.19 eV lower. Among the states within 0.1 eV of the edge, that vertical distance falls to about 0.08 eV. The other spin's edge lies about 0.06 eV lower.", "The gap of these bands, 0.78 eV, is well under HSE06's, 1.52, but HSE06 can overstate the gaps of such compounds, so either may be the nearer.", "The remaining notes are on the crystal's structure and ground state.", "The crystal's relaxation began in space group Cm with 13 atoms in the primitive cell, and didn't keep that symmetry.", "Another structure of this formula, one from the Materials Project in space group P1 too but with its atoms arranged differently, lies 29 meV per atom below the crystal.", "Its opposed Ti moments are equal, as in an antiferromagnet, and it counts as ferrimagnetic only because no symmetry relates their sites.", "Against the structure on which the magnetic orders were first compared, the lowest one's relaxation shifts atoms by up to 0.08 Å."], "on_the_method": {"known_error": "We have no test on magnets or on bands as narrow as its electrons' and holes', whose masses depend strongly on the functional and the U, and whose real carriers often hop as small polarons."}}, "run_times": {"this_property": ["r²SCAN+U single point with band energies, 6 runs (26 atoms, 150 k-points, spin-polarised): from 59 s (bands at 1 k-point) to 3.1 min (bands at 307 k-points) on 16 vCPUs (AMD EPYC), summing to 14 min.", "BoltzTraP2, band interpolation and Boltzmann transport (26 atoms, 16 bands, 644 irreducible k-points): 15 s on 4 vCPUs (AMD EPYC).", "Together these used 3.8 vCPU-hours."]}}